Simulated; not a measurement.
{"formula": "AgGaS2", "space_group": "I-42d", "property": "relaxed structure and ground state", "method": {"name": "BEEF-vdW", "program": "VASP 6.6.1", "in_general": "The crystal is relaxed with density functional theory in VASP, a plane-wave PAW code, using BEEF-vdW, a nonlocal van der Waals functional that was trained on molecules, solids and surfaces, with spin. DFT starts from a learned potential's guess (PET-MAD or PET-OMat) where that lies near the starting structure, and from the starting structure too where the guess goes far. A few collinear magnetic orders are tried wherever a moment survives, and the relaxation keeps the starting symmetry unless such an order lowers it. All this is at 0 K, for perfectly ordered crystals, without zero-point energy, spin–orbit coupling or a Hubbard U. VASP gives the energies, forces and stresses, and our own optimiser moves the atoms and the cell, with the stress corrected for the finite cutoff."}, "values": {"volume_Å3_per_atom": 22.73, "density_g_per_cm3": 4.42, "formation_energy_eV_per_atom": -0.525, "band_gap_eV": 1.04, "least_direct_gap_eV": 1.04, "magnetic_order": "none"}, "structure": {"cell": {"a": 5.866, "c": 10.566}, "sites": [["Ag", "4a", 0, 0, 0], ["Ga", "4b", 0, 0, 0.5], ["S", "8d", 0.2913, 0.25, 0.125]], "relaxed_in": "BEEF-vdW", "starting_structure": "a measured one from the Crystallography Open Database", "before_relaxation": {"space_group": "I-42d", "cell": {"a": 5.743, "c": 10.26}, "sites": [["Ag", "4a", 0, 0, 0], ["Ga", "4b", 0, 0, 0.5], ["S", "8d", 0.28, 0.25, 0.125]]}}, "measured": ["Measured at an unlisted temperature: a = 5.743 Å and c = 10.260 Å (Hahn et al., Zeitschrift für anorganische und allgemeine Chemie, 1953; COD 1509348). The relaxed volume is 7.4% larger. In the measured cell, the relaxed fractional coordinates put every atom within 0.07 Å of its measured place."], "notes_on_the_results": {"notes": ["Relaxed AgGaS₂: space group I-42d, 8 atoms in the primitive cell, 22.73 Å³ per atom, 4.42 g/cm³", "Neighbours: Ag has 4 S at 2.61 Å [AgS₄ tetrahedron, angles 105 to 119°]. Ga has 4 S at 2.32 Å [GaS₄ tetrahedron]. S has 2 Ga at 2.32 Å (116° apart) and 2 Ag at 2.61 Å. The shortest Ag–Ag distance is 3.95 Å, Ag–Ga 3.95 Å and Ga–Ga 3.95 Å.", "Formation energy: −0.525 eV per atom, from fcc Ag (space group Fm-3m), α-Ga (space group Cmce) and orthorhombic S₈ (space group Fddd).", "Magnetism: no moments survive from a start with parallel spins.", "Band gap (BEEF-vdW): 1.04 eV, direct, at Γ."]}, "run_times": {"this_calculation": ["VASP, BEEF-vdW single point, 2 runs (8 atoms): 50 s (32 k-points, spin-polarised, light settings) and 73 s (5×5×5 k-mesh) on 16 vCPUs (AMD EPYC).", "The learned potential PET-OMat, finite-difference Hessian to precondition DFT's relaxation (8 atoms): 13 s on 4 vCPUs (AMD EPYC).", "VASP, BEEF-vdW relaxation (8 atoms, 32 k-points, 3 steps): 86 s on 16 vCPUs (AMD EPYC).", "VASP, BEEF-vdW single point with band energies (8 atoms, 75 k-points, bands at 41 k-points): 56 s on 16 vCPUs (AMD EPYC).", "Together these used 72 vCPU-minutes."]}}